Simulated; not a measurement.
{"formula": "NaBaPdH3", "space_group": "P6_3/mmc", "property": "phonon spectrum", "method": {"name": "harmonic phonons by finite displacements in r²SCAN", "program": "The DFT code for the forces and phonopy 4.13 for the interpolation, with our own scripts for the force constants and sums", "known_error": "In our tests of r²SCAN on insulators without moments, the highest optical frequency at Γ, without any longitudinal shift, was typically 1.3% from the measured one (91 crystals) and the entropy at 298 K 1.2% (62), with nine in ten within about 6 and 4%, but one soft polar mode was 30% too low."}, "notes": ["The force constants are from frozen waves at 4 distinct wavevectors, on a superlattice that is at least 12 Å across.", "The LO–TO splitting is from Born charges and ε∞ found by perturbation theory with r²SCAN.", "The sums over the modes are given whether or not the crystal survives to each temperature, and leave out anharmonicity and thermal expansion.", "An instability between the calculated wavevectors could be missed, as could a weak one to a uniform strain.", "The Debye temperature is that of a Debye spectrum with the same mean frequency, and can lie far from the usual one, which rests on the sound waves.", "The dispersion's lines are in the reciprocal axes of the conventional cell, and run from Γ up to the wave that doubles the primitive cell. A point with * is interpolated, which is least sure for the lowest branches, and can make a real mode imaginary. At ζ = 0 the longitudinal modes have their shift for that direction.", "The remaining notes are on the crystal's structure and ground state.", "The gap in r²SCAN is typically 20 to 30% too narrow, by our tests."], "caution": "Some of these results are doubtful; see the notes after them.", "structure": {"cell": {"a": 6.066, "c": 6.055}, "sites": [["Na", "2a", 0, 0, 0], ["Ba", "2c", "1/3", "2/3", 0.25], ["Pd", "2d", "1/3", "2/3", 0.75], ["H", "6h", 0.8312, 0.6624, 0.25]], "relaxed_in": "r²SCAN", "starting_structure": "a measured one from the Crystallography Open Database"}, "values": {"has_imaginary_modes": null, "highest_frequency_cm-1": 1564, "optical_frequencies_at_gamma_cm-1": [61, 61, 76, 84, 93, 93, 96, 97, 97, 113, 113, 122, 157, 157, 247, 279, 279, 303, 303, 317, 338, 446, 446, 498, 498, 598, 676, 1397, 1397, 1399, 1399, 1550, 1564], "frequencies_at_zone_boundary_cm-1": {"M": [7, 47, 53, 58, 68, 73, 76, 79, 82, 88, 90, 94, 97, 116, 128, 165, 167, 245, 267, 307, 395, 395, 398, 400, 412, 436, 520, 536, 624, 641, 1394, 1399, 1447, 1459, 1529, 1530], "A": [34, 34, 34, 34, 82, 82, 92, 92, 92, 92, 110, 110, 139, 139, 139, 139, 194, 194, 288, 288, 288, 288, 328, 328, 472, 472, 472, 472, 663, 663, 1400, 1400, 1400, 1400, 1555, 1555], "L": [48, 48, 67, 67, 75, 75, 78, 78, 88, 88, 90, 90, 145, 145, 153, 153, 181, 181, 284, 284, 385, 385, 385, 385, 476, 476, 514, 514, 629, 629, 1399, 1399, 1454, 1454, 1525, 1525]}, "dispersion_cm-1": {"(ζ, 0, 0)": {"ζ = 0": [0, 0, 0, 61, 61, 76, 84, 93, 96, 97, 97, 100, 113, 113, 122, 157, 157, 247, 279, 303, 303, 317, 338, 402, 446, 446, 498, 498, 598, 676, 1397, 1397, 1399, 1424, 1550, 1564], "ζ = 1/4*": [12, 33, 54, 60, 67, 69, 84, 87, 88, 93, 93, 99, 103, 115, 122, 161, 162, 246, 267, 300, 346, 361, 374, 408, 427, 435, 512, 525, 602, 665, 1395, 1399, 1419, 1440, 1540, 1552], "ζ = 1/2": [7, 47, 53, 58, 68, 73, 76, 79, 82, 88, 90, 94, 97, 116, 128, 165, 167, 245, 267, 307, 395, 395, 398, 400, 412, 436, 520, 536, 624, 641, 1394, 1399, 1447, 1459, 1529, 1530]}, "(ζ, ζ, 0)": {"ζ = 0": [0, 0, 0, 61, 61, 76, 84, 93, 96, 97, 97, 100, 113, 113, 122, 157, 157, 247, 279, 303, 303, 317, 338, 402, 446, 446, 498, 498, 598, 676, 1397, 1397, 1399, 1424, 1550, 1564], "ζ = 1/3*": [26, 51, 51, 52, 65, 65, 69, 78, 78, 89, 89, 90, 101, 124, 124, 167, 167, 244, 275, 326, 391, 391, 407, 407, 420, 461, 461, 574, 628, 628, 1395, 1395, 1454, 1472, 1522, 1522], "ζ = 1/2": [7, 47, 53, 58, 68, 73, 76, 79, 82, 88, 90, 94, 97, 116, 128, 165, 167, 245, 267, 307, 395, 395, 398, 400, 412, 436, 520, 536, 624, 641, 1394, 1399, 1447, 1459, 1529, 1530]}, "(0, 0, ζ)": {"ζ = 0": [0, 0, 0, 61, 61, 76, 93, 93, 96, 97, 97, 113, 113, 114, 135, 157, 157, 247, 279, 279, 303, 303, 317, 338, 446, 446, 498, 498, 650, 676, 1397, 1397, 1399, 1399, 1550, 1564], "ζ = 1/4*": [15, 15, 52, 53, 53, 89, 92, 92, 94, 94, 94, 121, 123, 123, 148, 152, 152, 233, 281, 281, 298, 298, 320, 335, 453, 453, 491, 491, 654, 672, 1398, 1398, 1399, 1399, 1552, 1561], "ζ = 1/2": [34, 34, 34, 34, 82, 82, 92, 92, 92, 92, 110, 110, 139, 139, 139, 139, 194, 194, 288, 288, 288, 288, 328, 328, 472, 472, 472, 472, 663, 663, 1400, 1400, 1400, 1400, 1555, 1555]}}, "density_of_states": {"bin_width_cm-1": 100, "percent_of_modes": [33, 15, 7, 11, 8, 4, 6, 0, 0, 0, 0, 0, 0, 6, 6, 6]}, "mean_frequency_cm-1": 439, "mean_frequency_by_element_cm-1": {"Na": 156, "Ba": 81, "Pd": 81, "H": 773}, "debye_temperature_of_the_mean_frequency_K": 843, "widest_gap_cm-1": 718, "branch_groups": [{"branches": 18, "range_cm-1": [0, 247], "kinetic_energy_percent": {"Ba": 33, "Pd": 33, "Na": 32}}, {"branches": 10, "range_cm-1": [266, 574], "kinetic_energy_percent": {"H": 98}}, {"branches": 2, "range_cm-1": [598, 676], "kinetic_energy_percent": {"H": 99}}, {"branches": 4, "range_cm-1": [1394, 1472], "kinetic_energy_percent": {"H": 99}}, {"branches": 2, "range_cm-1": [1517, 1564], "kinetic_energy_percent": {"H": 100}}], "zero_point_energy_meV_per_atom": 81.7, "vibrational_free_energy_meV_per_atom": {"50 K": 81, "100 K": 77, "200 K": 61, "298 K": 37, "600 K": -71, "1000 K": -266}, "vibrational_entropy_J_per_K_mol_atoms": {"50 K": 4.4, "100 K": 10.7, "200 K": 20.1, "298 K": 26.9, "600 K": 40.8, "1000 K": 52.3}, "isochoric_heat_capacity_J_per_K_mol_atoms": {"50 K": 6.9, "100 K": 11.3, "200 K": 15.8, "298 K": 18.1, "600 K": 21.6, "1000 K": 23.4}, "isochoric_specific_heat_at_298_K_J_per_g_K": 0.404, "mean_on_site_force_constant_N_per_m": {"Na": 40, "Ba": 62, "Pd": 103, "H": 50}, "rms_displacement_along_one_axis_at_298_K_Å": null, "rms_displacement_along_one_axis_at_0_K_Å": null, "rms_displacement_by_axis_at_298_K_Å": null}, "ground_state": {"method": "r²SCAN", "program": "dft", "energy_above_hull_meV_per_atom": 0, "magnetic_order": "none"}, "notes_on_the_results": {"notes": ["The mode of 7 cm⁻¹ at M is within the calculation's noise of zero, and so might be imaginary.", "The optical frequencies at Γ are without the shift of the longitudinal modes, which takes none above the highest.", "The zone's boundary is listed only where a wave doubles the cell. The softest mode there has 48% of its kinetic energy on Na, 26% on Ba and 19% on Pd, and moves the atoms mostly along c. H moves furthest.", "A mode at Γ or on the zone's boundary is too soft, beside the calculation's noise, to be sure of its frequency or that it's real, so the displacements are unsettled and may be far off, and the sums at 50 to 200 K are less sure than the rest."]}, "run_times": {"this_property": ["r²SCAN single point (12 atoms, 6×6×6 k-mesh): 11 s on 4 vCPUs (AMD EPYC).", "r²SCAN single point, 24 runs: from 10 s (12 atoms, 6×6×6 k-mesh) to 33 s (24 atoms, 108 k-points) on 16 vCPUs (AMD EPYC), summing to 7.9 min.", "r²SCAN DFPT permittivity and Born charges with their ground state (12 atoms, 5×5×5 k-mesh, further k-points of its own for the field's response): 19 s on 16 vCPUs (AMD EPYC).", "phonopy, phonon spectrum and thermal properties from given force constants (12 atoms): 5 s on 4 vCPUs (Intel Xeon).", "phonopy, phonon density of states from given force constants (12 atoms): 3 s on 4 vCPUs (Intel Xeon).", "phonopy, phonon dispersion from given force constants (12 atoms): 2 s on 4 vCPUs (Intel Xeon).", "Together these used 2.2 vCPU-hours."]}}